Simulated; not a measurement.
{"formula": "Mg2PdAu", "space_group": "P4/mmm", "property": "electric field gradients and quadrupole couplings", "method": {"name": "r²SCAN", "program": "our DFT code", "known_error": "These runs use's own PAW data, which differ from the ground state's."}, "notes": ["The gradients are for atoms at rest. Vzz is the tensor's principal value of largest size. A coupling is the size of eQVzz/h, for the isotope's tabulated quadrupole moment Q (Stone, IAEA, INDC(NDS)-0833, 2021).", "Spin–orbit coupling is left out, which can move the gradients at and beside Au. In our tests it moved some heavy elements' by next to nothing, and Bi's in Bi₂Se₃ by over half."], "caution": "Some of these results are doubtful; see the notes after them.", "values": {"sites": {"Mg": {"Vzz_1e21_V_per_m2": -0.04, "asymmetry": 0.0, "isotope": "25Mg", "quadrupole_coupling_size_MHz": 0.214, "highest_NQR_line_MHz": 0.064}, "Pd": {"Vzz_1e21_V_per_m2": 1.62, "asymmetry": 0.0, "isotope": "105Pd", "quadrupole_coupling_size_MHz": 25.8, "highest_NQR_line_MHz": 7.73}, "Au": {"Vzz_1e21_V_per_m2": -4.54, "asymmetry": 0.0, "Vzz_axis": "along c", "isotope": "197Au", "quadrupole_coupling_size_MHz": 60.0, "highest_NQR_line_MHz": 30.0}}}, "structure": {"cell": {"a": 3.21, "c": 6.441}, "sites": [["Mg", "2g", 0, 0, 0.2403], ["Pd", "1c", 0.5, 0.5, 0], ["Au", "1d", 0.5, 0.5, 0.5]], "relaxed_in": "r²SCAN", "starting_structure": "a calculated one from the Open Quantum Materials Database"}, "ground_state": {"method": "r²SCAN", "program": "our DFT code", "energy_above_hull_meV_per_atom": 1, "magnetic_order": "none"}, "notes_on_the_results": {"notes": ["By Löwdin's projections in our DFT code, Au's d orbitals hold 9.83 electrons, and dxy + dx²−y² − (dxz + dyz)/2 − dz² is 0.00, with z along the axis of Vzz. These counts move charge from anions to cations, so they compare only between sites with like neighbours, and to about 0.03 electron. A positive imbalance makes Vzz more positive, but uneven p orbitals, which aren't counted, often outweigh it.", "The gradient at Pd is what is left of large parts that cancel. In our repeats of gradients over 0.3 × 10²¹ V/m² that passed our other checks, our DFT code's and VASP's sizes differed by over a quarter at 3 of 36 sites of Pd.", "The gradient at Au is less sure than the known error says. Those of linear gold(I) were 11 to 38% too small, and those of square-planar gold(III) up to 1.9 mm/s off, most of all where the measured one is near zero.", "At Mg and Pd, a coarser mesh of k-points may change the gradient by up to a quarter, or by 0.04 × 10²¹ V/m² where it is small."]}, "run_times": {"this_property": ["Our DFT code, r²SCAN single point with electric field gradients (4 atoms, 15,000 k-points): 2.6 min on 4 vCPUs (Intel Xeon).", "Our DFT code, r²SCAN single point with electric field gradients on a coarser k-mesh as a check (4 atoms, 5,832 k-points): 48 s on 4 vCPUs (Intel Xeon).", "Our DFT code, r²SCAN single point (4 atoms, 3,150 k-points): 19 s on 4 vCPUs (AMD EPYC).", "Together these used 15 vCPU-minutes."]}}